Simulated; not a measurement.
{"formula": "Y2ZrIr3", "space_group": "P-3m1", "property": "optical response and colour of a metal", "method": {"name": "r²SCAN", "program": "dft", "known_error": "In our tests on 21 metals, its reflectance near 633 nm missed the measured one by 4 percentage points in the median, but by 19 to 28 in copper, TiN and AuAl₂, and in an earlier test by 38 in VN."}, "notes": ["The spectrum is that of independent particles, without local fields or spin–orbit coupling. The free electrons' damping isn't calculated, but taken as 0.1 eV. The transitions between bands are smeared by 0.1 eV, and their lifetimes, which would smooth peaks and dips, are left out.", "A reflectance is a flat surface's at normal incidence, and the colour is that of its mirror reflection in daylight. They and ε are means over polarisations. The film is free-standing and has that mean ε, and the sunlight is AM1.5G. The sphere is far smaller than the wavelength, and a value for a range is a mean over photon energy. The dip is the lowest clear local minimum from 390 to 750 nm, and its place is only rough.", "The lowest plasmon is taken as the first energy at which ε₁ rises through zero with an ε₂ under 2, or under 5 if that zero is sharp. The strongest peak of energy loss can lie far higher. Over 8 eV ε₁ often grazes zero, so the plasmon can be many eV wide, and another zero could have counted. Its energy hasn't been tested against measurement."], "caution": "The crystal's structure or ground state is in some doubt; see the notes after the results.", "values": {"unscreened_plasma_energy_of_free_electrons_eV": 5.17, "least_unscreened_plasma_energy_over_polarisations_eV": 5.08, "polarisation_of_plasmon_and_onset": "none, as they are those of the mean ε", "lowest_plasmon_eV": 11.12, "interband_onset_eV": null, "reflectance_percent": {"450 nm": 37, "550 nm": 43, "633 nm": 53, "650 nm": 55}, "permittivity_at_633_nm": {"ε1": -3.7, "ε2": 12}, "dip_in_reflectance": {"wavelength_nm": 400, "reflectance_percent": 36}, "interband_ε2": {"0.5 eV": 78, "0.75 eV": 37, "1 eV": 28, "1.25 eV": 24, "1.5 eV": 17, "2 eV": 12, "3 eV": 9.9, "5 eV": 11}, "plasmonic_quality_−ε1/ε2_at_633_nm": 0.3, "colour_CIELAB": {"L*": 72, "a*": 5, "b*": 8, "C*": 10}, "sunlight_absorbed_by_an_opaque_piece_percent": 41, "daylight_through_a_10_nm_film_percent": 38, "width_of_hyperbolic_range_eV": 0.0, "absorption_of_a_small_sphere_in_water_um2_per_um3": {"400 to 700 nm": 19, "700 to 1350 nm": 6.1}, "mean_interband_ε2_from_800_to_2500_nm": 32}, "structure": {"cell": {"a": 4.753, "c": 5.909}, "sites": [["Y", "2d", "1/3", "2/3", 0.3378], ["Zr", "1a", 0, 0, 0], ["Ir", "1b", 0, 0, 0.5], ["Ir", "2d", "1/3", "2/3", 0.8593]], "relaxed_in": "r²SCAN", "starting_structure": "a calculated one from the Alexandria database"}, "ground_state": {"method": "r²SCAN", "program": "dft", "energy_above_hull_meV_per_atom": 65, "magnetic_order": "none"}, "notes_on_the_results": {"notes": ["The free electrons' plasma energy is 5.17 eV (5.2 across c and 5.1 along c). The mean ε₁ first rises through zero at 2.23 eV, but with an ε₂ of 11 that is too damped to count as a plasmon. The lowest zero that is sharp, or has little loss, is the plasmon at 11.12 eV.", "Up to 8 eV, the mean ε₂ of the transitions between bands has a local peak of 17 at 3.9 eV. It is already over 1 at 0.3 eV, the lowest energy that is looked at, so no onset is given. A clear window, in which it stays under 1 just above the plasmon, is looked for only where the plasmon lies under 5 eV.", "At 633 nm, depending on the polarisation, it reflects 52% across c and 55% along c, a contrast of 3 points.", "Between 0.5 and 5 eV, a small sphere of it in water absorbs with its most prominent peak at 2.20 eV, where its cross-section for each volume is 20 μm² per μm³ and ε is −1.4 + 11i for the polarisation that absorbs most. By 5 eV that cross-section has risen further, to 48. The sphere's plasmon needs ε₁ near −3.5 and a small ε₂.", "From 2.20 eV to 2.29 eV, ε₁ is negative for one polarisation and positive for another, and that is the widest of several such stretches. But to count as hyperbolic it has to be larger in size than ε₂ in both, and no such range is 0.05 eV wide. Within that stretch it comes nearest at 2.25 eV, where ε is 0.62 + 11i across c and −0.54 + 10i along c.", "The remaining notes are on the crystal's structure and ground state.", "The crystal lies 65 meV per atom above another structure of this formula, one built by analogy with a form of Y₂MnIr₃, in space group P6_3/mmc."]}, "run_times": {"this_property": ["r²SCAN single point with independent-particle optics (6 atoms, 486 k-points, 109 bands, k·p interpolation between the k-points): 90 s on 4 vCPUs (Intel Xeon)."]}}